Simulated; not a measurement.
{"formula": "Y2CuAl", "space_group": "P4/mmm", "property": "optical response and colour of a metal", "method": {"name": "r²SCAN", "program": "dft", "known_error": "In our tests on 21 metals, its reflectance near 633 nm missed the measured one by 4 percentage points in the median, but by 19 to 28 in copper, TiN and AuAl₂, and in an earlier test by 38 in VN."}, "notes": ["The spectrum is that of independent particles, without local fields or spin–orbit coupling. The free electrons' damping isn't calculated, but taken as 0.1 eV. The transitions between bands are smeared by 0.1 eV, and their lifetimes, which would smooth peaks and dips, are left out.", "A reflectance is a flat surface's at normal incidence, and the colour is that of its mirror reflection in daylight. They and ε are means over polarisations. The film is free-standing and has that mean ε, and the sunlight is AM1.5G. The sphere is far smaller than the wavelength, and a value for a range is a mean over photon energy.", "r²SCAN puts the filled d bands of Cu too high, so any transitions from them begin too low, in a true metal by some tenths of an eV.", "The lowest plasmon is taken as the first energy at which ε₁ rises through zero with an ε₂ under 2, or under 5 if that zero is sharp. The strongest peak of energy loss can lie far higher. Over 8 eV ε₁ often grazes zero, so the plasmon can be many eV wide, and another zero could have counted. Its energy hasn't been tested against measurement."], "caution": "The crystal's structure or ground state is in some doubt; see the notes after the results.", "structure": {"cell": {"a": 3.48, "c": 7.348}, "sites": [["Y", "2g", 0, 0, 0.2349], ["Cu", "1c", 0.5, 0.5, 0], ["Al", "1d", 0.5, 0.5, 0.5]], "relaxed_in": "r²SCAN", "starting_structure": "a calculated one from the Alexandria database"}, "values": {"unscreened_plasma_energy_of_free_electrons_eV": 3.82, "least_unscreened_plasma_energy_over_polarisations_eV": 3.7, "polarisation_of_plasmon_and_onset": "none, as they are those of the mean ε", "lowest_plasmon_eV": 12.96, "interband_onset_eV": null, "reflectance_percent": {"450 nm": 51, "550 nm": 53, "633 nm": 54, "650 nm": 54}, "permittivity_at_633_nm": {"ε1": 0.32, "ε2": 21}, "interband_ε2": {"0.5 eV": 22, "0.75 eV": 20, "1 eV": 21, "1.25 eV": 24, "1.5 eV": 23, "2 eV": 20, "3 eV": 13, "5 eV": 7.0}, "colour_CIELAB": {"L*": 78, "a*": 0, "b*": 2, "C*": 2}, "sunlight_absorbed_by_an_opaque_piece_percent": 46, "daylight_through_a_10_nm_film_percent": 24, "width_of_hyperbolic_range_eV": 0.0, "absorption_of_a_small_sphere_in_water_um2_per_um3": {"400 to 700 nm": 16, "700 to 1350 nm": 5.5}, "mean_interband_ε2_from_800_to_2500_nm": 22}, "ground_state": {"method": "r²SCAN", "program": "dft", "energy_above_hull_meV_per_atom": 35, "magnetic_order": "none"}, "notes_on_the_results": {"notes": ["The free electrons' plasma energy is 3.82 eV (3.7 across c and 4.0 along c). The mean ε₁ first rises through zero at 0.81 eV, but with an ε₂ of 23 that is too damped to count as a plasmon. The lowest zero that is sharp, or has little loss, is the plasmon at 12.96 eV.", "Up to 8 eV, the mean ε₂ of the transitions between bands has a local peak of 25 at 1.3 eV. It is already over 1 at 0.3 eV, the lowest energy that is looked at, so no onset is given. A clear window, in which it stays under 1 just above the plasmon, is looked for only where the plasmon lies under 5 eV.", "The absorption of a small sphere of it in water has no strong, clear peak between 0.5 and 5 eV, but rises to 76 μm² per μm³ by 5 eV. The sphere's plasmon needs ε₁ near −3.5 and a small ε₂.", "From 1.96 eV to 2.28 eV, ε₁ is negative for one polarisation and positive for another, and that is the widest of several such stretches. But to count as hyperbolic it has to be larger in size than ε₂ in both, and no such range is 0.05 eV wide. Within that stretch it comes nearest at 2.25 eV, where ε is −0.82 + 17i across c and 1.3 + 21i along c.", "The remaining notes are on the crystal's structure and ground state.", "Learned potentials relaxed some other structures of this formula and put them higher, and DFT didn't calculate them, so one may still be lower."]}, "run_times": {"this_property": ["r²SCAN single point with independent-particle optics (4 atoms, 648 k-points, 324-point k-mesh for the optics, 59 bands, k·p interpolation between the k-points): 30 s on 4 vCPUs (AMD EPYC)."]}}